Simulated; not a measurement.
{"material": "amorphous SiO₂/largely crystalline HfO₂ with an oxide layer of 50% Mg and 50% V, at 3.6×10¹⁴ cations/cm²", "family": "thinner and thicker dipole layers between amorphous silica and largely crystalline hafnia", "design": {"dopant": "V", "codopant": "Mg", "share": 50, "cations": 4}, "added_cations_1e14_per_cm2": {"Mg": 1.81, "V": 1.81}, "method": "Learned potentials made this structure. NEP89 quenched the two films, and PET-MAD relaxed them, and then, with every mass set to 25 u, melted the middle of the stack at 5000 K, held it at 3200 K for 4.5 ps, cooled it to 1400 K in 9 ps and then to 100 K, and relaxed it. r²SCAN at 500 eV (PAW, Γ point, dipole correction) then relaxed it for up to 12 steps, towards 0.12 eV/Å. Atoms tagged 0 stayed where the potentials put them, and those tagged 2 moved as one body. The undoped stacks' and crystalline oxides' values were calculated beforehand in the DFT code, with the same PAW files. A threshold shift is the vacuum step of a blank, which is the same stack with a layer of HfO₂, less this stack's. The blank's layer has as many cations as this one. What HSE06 adds to the blank is taken from a blank with eight. No cell was tested for whether bonds still join the silica to the hafnia.", "check_against_measurements": "At this dose the method failed its check. With La, Al and Y, mean shifts from the blank were 0.165 V off, where predicting no shift gives 0.166, though the three came out in the measured order. From the stack with no layer, which wasn't the check's zero, they were 0.05 V off. The measured values were interpolated or scaled from other doses, and the other elements and quantities are unchecked at this one. Measured with Mg alone, in other stacks: −0.2 V (Ritzenthaler et al., ICICDT 2015) and −0.5 V (Sato et al., VLSI Symposium 2008), both at unknown doses. No measured shift was compared for V.", "limits": "There is no silicon channel, gate metal or fixed charge, and the layer was put at the interface by hand. The potentials have no explicit long-range electrostatics. PET-MAD's energies favour large dipoles more than r²SCAN's do, so it probably exaggerates differences between layers. The slab's free faces can set its gap. The melt's height is fixed by an assumed volume for each oxide, which the added thickness mostly repeats.", "note": "This is one small glass. Its step scatters from glass to glass by 0.6 to 1.2 V, depending on the layer, so only the mean of many is a prediction. A state's shares are as the DFT code divides it among the atoms, and another division would give other shares.", "zero_of_the_shifts": "The blank only adds HfO₂ to HfO₂, which should shift nothing, yet its vacuum step lies 0.21 ± 0.05 V from that of the stack with no layer, for an unknown cause. So the zero of these shifts is unsure by about that much, and those from the blank were mostly more negative than the measured ones. This layer's mean shift is negative from the blank and positive from the stack with no layer, so the calculation doesn't show which way it moves a threshold.", "threshold_shift_of_all_cells_V": {"mean": -0.188, "standard_error": 0.069, "cells": 125, "mean_from_the_stack_with_no_layer": 0.022}, "r2SCAN": {"vacuum_step_hafnia_less_silica_eV": -0.821, "slab_gap_eV": 2.697, "highest_filled_state_shares": {"O": 0.96, "Si": 0.0, "Hf": 0.04, "Mg": 0.0, "V": 0.0}, "lowest_empty_state_shares": {"O": 0.26, "Si": 0.0, "Hf": 0.03, "Mg": 0.01, "V": 0.7}, "threshold_shift_V": -1.654, "largest_force_left_eV_per_angstrom": 0.076, "dopants": {"Mg": {"effective_coordination_number": 4.73, "oxygen_bond_angstrom": 2.054, "share_of_its_oxygens_on_Si": 0.67, "share_of_its_oxygens_on_Hf": 0.56}, "V": {"effective_coordination_number": 3.6, "oxygen_bond_angstrom": 1.708, "share_of_its_oxygens_on_Si": 0.12, "share_of_its_oxygens_on_Hf": 0.75}}, "Si_O_Si_bridges": 43, "oxygens_on_one_Si": 9, "O_O_bonds": 0}, "structure_from_the_learned_potentials": {"cell_angstrom": [10.5, 10.5, 28.0], "elements": "O O O O O O Si Si Si O O O Si O Si Si Si Si O O O O O Si O O O Si O O Si O O O Si O O O Si O O Si O O O O O Si Si O Si O O O O O Si O O Si O Si O Si Si Si O O Si O O O O Hf Hf O Hf Hf O O Hf O O O Hf O O O O O O O Hf O Hf O O O O O Hf Hf O O O Hf Hf Hf O Hf O Hf O O O Hf O Hf O O O O O Hf O O O O O Hf O O Hf O Hf O O O Hf O O Hf Hf O O O Mg O O V V Mg O O O", "tags": "11001100000011010001100001110101101101101100000100001011100001010101011112222112122221212122212121222122211211112112121221211112221211111111221211111111111", "positions_angstrom": [[10.399, 5.585, 12.756], [3.451, 5.437, 10.787], [2.245, 6.961, 6.119], [9.739, 0.756, 5.332], [1.483, 1.213, 11.225], [6.139, 10.372, 10.649], [4.377, 3.445, 6.9], [8.325, 4.834, 6.681], [2.793, 5.748, 7.047], [3.972, 4.904, 6.268], [1.731, 2.239, 8.97], [9.006, 8.667, 5.66], [6.06, 0.594, 12.082], [4.162, 8.417, 13.585], [6.05, 4.673, 8.908], [7.744, 1.429, 13.74], [5.438, 9.182, 6.736], [8.047, 7.608, 6.457], [8.058, 1.578, 7.103], [3.037, 3.075, 11.227], [3.931, 7.868, 10.804], [2.16, 9.079, 7.869], [0.265, 2.458, 6.909], [9.608, 6.411, 8.691], [4.755, 3.789, 8.46], [6.928, 3.754, 9.91], [3.23, 4.684, 13.306], [2.224, 10.409, 10.556], [3.973, 8.956, 6.061], [8.362, 4.275, 11.957], [6.451, 1.424, 6.981], [3.549, 9.021, 16.751], [5.485, 3.876, 19.11], [10.213, 9.863, 7.539], [9.829, 4.887, 11.462], [0.354, 3.708, 10.854], [1.187, 9.284, 5.462], [5.622, 6.103, 9.539], [3.856, 4.326, 11.866], [9.506, 5.06, 7.793], [9.516, 5.941, 10.234], [2.69, 3.536, 14.344], [5.422, 9.258, 8.38], [1.712, 4.614, 7.519], [3.032, 2.526, 6.786], [6.487, 8.022, 6.33], [5.645, 2.652, 6.268], [4.071, 6.558, 9.826], [9.346, 2.083, 6.243], [3.34, 6.514, 8.36], [2.411, 8.58, 6.334], [6.914, 4.845, 7.527], [7.111, 0.01, 13.208], [8.411, 7.38, 8.066], [0.962, 9.586, 9.938], [8.92, 1.581, 18.522], [1.594, 2.699, 10.561], [0.404, 7.352, 8.463], [8.251, 6.157, 5.744], [1.647, 2.975, 7.541], [6.047, 0.08, 6.177], [3.181, 8.217, 12.263], [5.942, 1.275, 8.514], [6.958, 3.625, 11.515], [10.173, 9.781, 5.918], [5.198, 0.052, 9.332], [8.738, 3.546, 5.759], [3.599, 0.211, 9.702], [0.667, 8.96, 8.483], [5.483, 4.113, 12.004], [2.652, 9.742, 11.968], [4.623, 0.981, 12.468], [8.996, 4.168, 19.013], [2.049, 4.348, 21.135], [9.046, 4.341, 21.142], [0.298, 0.206, 20.844], [0.303, 6.931, 22.237], [7.405, 8.647, 18.196], [10.275, 6.373, 18.133], [7.3, 5.457, 20.857], [9.682, 10.07, 15.657], [7.3, 0.208, 20.851], [5.552, 5.787, 22.668], [0.282, 2.928, 20.653], [3.799, 1.678, 22.237], [2.103, 4.084, 15.724], [2.047, 0.538, 22.654], [4.578, 3.854, 16.766], [5.546, 2.976, 22.621], [2.162, 6.943, 18.248], [2.058, 8.231, 22.6], [3.816, 8.18, 20.648], [0.294, 1.679, 22.236], [1.915, 6.822, 15.48], [3.807, 6.933, 22.236], [10.003, 5.914, 15.602], [9.053, 8.228, 22.614], [6.872, 2.314, 14.713], [2.053, 5.791, 22.66], [2.041, 2.978, 22.603], [5.553, 9.593, 21.132], [0.464, 8.148, 18.594], [9.049, 0.533, 22.661], [3.802, 0.208, 20.842], [5.557, 8.229, 22.611], [7.298, 2.794, 18.592], [5.267, 1.976, 15.877], [5.552, 4.342, 21.144], [1.822, 1.594, 18.744], [3.639, 2.972, 18.496], [0.438, 1.177, 16.459], [8.864, 5.354, 17.165], [5.544, 0.533, 22.659], [2.152, 9.424, 18.991], [5.178, 10.463, 15.236], [7.297, 1.679, 22.244], [6.129, 1.578, 17.641], [9.048, 9.592, 21.134], [3.602, 1.471, 17.059], [9.056, 5.786, 22.665], [3.807, 2.929, 20.655], [1.93, 7.346, 12.643], [3.804, 5.455, 20.852], [2.052, 0.224, 17.274], [8.026, 9.546, 16.538], [7.208, 4.149, 17.005], [1.49, 2.617, 13.728], [9.04, 2.976, 22.619], [7.295, 2.926, 20.658], [2.051, 9.597, 21.128], [9.143, 9.107, 19.035], [0.299, 5.454, 20.851], [3.841, 8.031, 18.53], [2.089, 4.203, 18.728], [0.053, 2.612, 18.506], [0.544, 9.212, 16.913], [9.237, 1.293, 14.315], [10.326, 3.789, 16.875], [1.366, 5.564, 16.871], [4.832, 6.426, 17.975], [0.297, 8.178, 20.651], [7.305, 6.933, 22.243], [0.527, 6.988, 14.081], [7.306, 8.177, 20.653], [7.468, 6.776, 17.591], [2.564, 10.396, 14.812], [2.798, 1.146, 13.124], [7.167, 2.05, 12.095], [3.893, 2.477, 14.474], [3.899, 9.419, 15.055], [5.675, 5.276, 16.954], [0.189, 2.674, 15.198], [5.72, 5.903, 15.511], [5.571, 9.171, 18.914], [10.116, 8.734, 14.322]]}, "structure_after_r2SCAN": {"cell_angstrom": [10.5, 10.5, 28.0], "elements": "O O O O O O Si Si Si O O O Si O Si Si Si Si O O O O O Si O O O Si O O Si O O O Si O O O Si O O Si O O O O O Si Si O Si O O O O O Si O O Si O Si O Si Si Si O O Si O O O O Hf Hf O Hf Hf O O Hf O O O Hf O O O O O O O Hf O Hf O O O O O Hf Hf O O O Hf Hf Hf O Hf O Hf O O O Hf O Hf O O O O O Hf O O O O O Hf O O Hf O Hf O O O Hf O O Hf Hf O O O Mg O O V V Mg O O O", "tags": "11001100000011010001100001110101101101101100000100001011100001010101011112222112122221212122212121222122211211112112121221211112221211111111221211111111111", "positions_angstrom": [[10.434, 5.517, 12.718], [3.518, 5.44, 10.801], [2.245, 6.961, 6.119], [9.739, 0.756, 5.332], [1.51, 1.203, 11.22], [6.188, 10.309, 10.597], [4.377, 3.445, 6.9], [8.325, 4.834, 6.681], [2.793, 5.748, 7.047], [3.972, 4.904, 6.268], [1.731, 2.239, 8.97], [9.006, 8.667, 5.66], [6.115, 0.532, 12.025], [4.2, 8.326, 13.498], [6.05, 4.673, 8.908], [7.815, 1.354, 13.646], [5.438, 9.182, 6.736], [8.047, 7.608, 6.457], [8.058, 1.578, 7.103], [3.072, 3.071, 11.178], [3.942, 7.886, 10.737], [2.16, 9.079, 7.869], [0.265, 2.458, 6.909], [9.608, 6.411, 8.691], [4.755, 3.789, 8.46], [6.94, 3.744, 9.886], [3.289, 4.627, 13.303], [2.234, 10.4, 10.546], [3.973, 8.956, 6.061], [8.388, 4.221, 11.932], [6.451, 1.424, 6.981], [3.635, 8.895, 16.652], [5.552, 3.73, 18.991], [10.213, 9.863, 7.539], [9.84, 4.848, 11.429], [0.36, 3.68, 10.816], [1.187, 9.284, 5.462], [5.645, 6.112, 9.519], [3.898, 4.297, 11.854], [9.506, 5.06, 7.793], [9.513, 5.926, 10.226], [2.755, 3.452, 14.309], [5.422, 9.258, 8.38], [1.712, 4.614, 7.519], [3.032, 2.526, 6.786], [6.487, 8.022, 6.33], [5.645, 2.652, 6.268], [4.094, 6.554, 9.81], [9.346, 2.083, 6.243], [3.34, 6.514, 8.36], [2.411, 8.58, 6.334], [6.914, 4.845, 7.527], [7.177, -0.062, 13.127], [8.411, 7.38, 8.066], [0.96, 9.59, 9.934], [9.008, 1.466, 18.405], [1.616, 2.687, 10.559], [0.404, 7.352, 8.463], [8.251, 6.157, 5.744], [1.647, 2.975, 7.541], [6.047, 0.08, 6.177], [3.192, 8.184, 12.201], [5.942, 1.275, 8.514], [6.987, 3.576, 11.486], [10.173, 9.781, 5.918], [5.204, 0.047, 9.328], [8.738, 3.546, 5.759], [3.606, 0.214, 9.692], [0.667, 8.96, 8.483], [5.521, 4.06, 11.99], [2.662, 9.718, 11.95], [4.677, 0.93, 12.391], [9.054, 4.044, 18.89], [2.107, 4.189, 21.02], [9.104, 4.183, 21.026], [0.355, 0.048, 20.729], [0.36, 6.772, 22.122], [7.455, 8.522, 18.085], [10.323, 6.262, 18.036], [7.358, 5.298, 20.742], [9.742, 9.987, 15.573], [7.358, 0.049, 20.736], [5.609, 5.629, 22.553], [0.339, 2.769, 20.538], [3.856, 1.52, 22.122], [2.204, 3.956, 15.715], [2.105, 0.38, 22.539], [4.664, 3.711, 16.664], [5.604, 2.817, 22.506], [2.212, 6.826, 18.136], [2.115, 8.072, 22.485], [3.874, 8.022, 20.533], [0.351, 1.521, 22.121], [1.97, 6.716, 15.376], [3.865, 6.774, 22.121], [10.042, 5.847, 15.5], [9.111, 8.07, 22.499], [6.935, 2.243, 14.604], [2.111, 5.633, 22.545], [2.099, 2.819, 22.488], [5.61, 9.434, 21.017], [0.513, 8.035, 18.484], [9.107, 0.374, 22.546], [3.86, 0.049, 20.727], [5.615, 8.071, 22.496], [7.374, 2.667, 18.475], [5.345, 1.86, 15.789], [5.61, 4.184, 21.029], [1.885, 1.47, 18.63], [3.695, 2.855, 18.386], [0.511, 1.09, 16.358], [8.915, 5.255, 17.058], [5.602, 0.374, 22.544], [2.213, 9.293, 18.873], [5.243, 10.357, 15.102], [7.354, 1.52, 22.128], [6.264, 1.42, 17.498], [9.106, 9.434, 21.019], [3.71, 1.324, 16.993], [9.113, 5.627, 22.55], [3.864, 2.77, 20.54], [1.942, 7.301, 12.543], [3.862, 5.296, 20.737], [2.117, 0.114, 17.169], [8.092, 9.424, 16.431], [7.274, 4.028, 16.887], [1.548, 2.572, 13.656], [9.098, 2.818, 22.504], [7.352, 2.767, 20.543], [2.108, 9.438, 21.013], [9.193, 8.967, 18.921], [0.356, 5.295, 20.736], [3.894, 7.89, 18.43], [2.136, 4.07, 18.645], [0.127, 2.508, 18.386], [0.595, 9.113, 16.808], [9.306, 1.214, 14.216], [10.382, 3.702, 16.752], [1.415, 5.467, 16.773], [4.868, 6.282, 17.85], [0.354, 8.02, 20.536], [7.362, 6.774, 22.128], [0.565, 6.931, 14.01], [7.364, 8.019, 20.538], [7.497, 6.655, 17.466], [2.622, 10.299, 14.754], [2.867, 1.078, 13.105], [7.213, 1.987, 12.012], [3.933, 2.362, 14.407], [3.961, 9.313, 14.974], [5.748, 5.155, 16.841], [0.233, 2.58, 15.1], [5.774, 5.763, 15.386], [5.626, 9.022, 18.799], [10.172, 8.688, 14.212]]}, "run_times": ["melt and quench of 2 cells with the learned potential PET-MAD, 64 runs (155 atoms): 1,816 to 5,618 s each on 4 vCPUs (AMD EPYC, Intel Xeon).", "r²SCAN relaxation, 128 runs (155 atoms): 90 to 798 s each on 16 vCPUs (AMD EPYC, Intel Xeon).", "HSE06 single point, 4 runs (155 atoms): 434 to 780 s each on 16 vCPUs (AMD EPYC)."]}